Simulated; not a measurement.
{"formula": "LaCuTeS", "space_group": "P2_1/c", "property": "quasiparticle band gap", "method": {"name": "G₀W₀ from r²SCAN with the DFT code's correction for the incomplete basis and the self-energy's off-diagonal terms, without phonons or spin–orbit coupling, but for the values that name the coupling", "program": "The DFT code, with the basis correction and the off-diagonal terms from", "known_error": "In our tests on 40 compounds of Cu, G₀W₀ from r²SCAN with the basis correction and the self-energy's diagonal alone missed 26 measured band gaps by 0.3 eV on average (by 14% in the median) and by 0.8 at worst, and was too wide in 6 and too narrow in 20. It lay from 0.19 eV below to 0.78 eV above the 14 measured optical gaps, which excitons can lower, and differed from them by 7% in the median. Spin–orbit coupling was included in those tests."}, "notes": ["For the gap with spin–orbit coupling, each band edge is moved as the coupling moves it in r²SCAN."], "values": {"band_gap_eV": 1.22, "gap_type": "direct", "valence_top_at": "Γ", "conduction_bottom_at": "Γ", "least_direct_gap_eV": 1.22, "numerical_error_eV": 0.25, "quasiparticle_weight_at_valence_top": 0.74, "quasiparticle_weight_at_conduction_bottom": 0.76, "gap_between_the_same_states_in_r²SCAN_eV": 0.7, "gap_between_the_same_states_with_bare_exchange_eV": 7.1, "band_gap_with_spin_orbit_eV": 1.07, "least_direct_gap_with_spin_orbit_eV": 1.07}, "structure": {"cell": {"a": 6.514, "b": 7.792, "c": 7.512, "beta": 94.69}, "sites": [["La", "4e", 0.1428, 0.0292, 0.2765], ["Cu", "4e", 0.4289, 0.6541, 0.4564], ["Te", "4e", 0.3805, 0.1088, 0.7228], ["S", "4e", 0.0948, 0.7277, 0.4999]], "relaxed_in": "r²SCAN", "starting_structure": "a measured one from the Crystallography Open Database"}, "ground_state": {"method": "r²SCAN", "program": "dft", "energy_above_hull_meV_per_atom": 0, "band_gap_eV": 0.68, "band_gap_with_spin_orbit_eV": 0.54, "magnetic_order": "none"}, "notes_on_the_results": {"notes": ["On 16 k-points, with the screening and the empty bands cut off at 100 eV, G₀W₀'s gap is an unconverged 0.97 eV between the two states that form the edges with the basis correction, but before the bands mix. Extrapolating the mesh, from 8 and 16 points, changes that by +0.03 eV. The DFT code's own correction for the incomplete basis, taken from two further runs on that finer mesh, one without it and one with it and with the program's own choice of bands and screening cutoff, changes it by +0.26 eV. The self-energy's off-diagonal terms, which let the bands mix, are from one more run on that mesh, with more bands, and change the gap by −0.04 eV. The numerical error is about ±0.25 eV, mostly from the basis. The basis's share of that error isn't measured for this crystal, but is taken as 40% of the correction, and at least 0.25 eV. That of the mixing is taken as 1% of the gap.", "r²SCAN can mix the empty f levels of La with the d levels, which the off-diagonal terms can undo.", "The weights Z, the gaps between the same states and any remark on the bands' order are for the states before they mix.", "The compact d and f levels of Cu and La converge very slowly with the basis in GW, so where they form a band edge, the gap rests on the DFT code's correction for that basis, and may be off by a few tenths of an eV.", "The quasiparticle equation is linearised, but for the off-diagonal terms' effect, which is the difference between its roots with and without them. The weights Z are from the runs without the basis correction.", "The DFT code gives the quasiparticle levels and their correction for the basis, and our own scripts extrapolate them in k-points and interpolate them onto a denser mesh of k-points."]}, "run_times": {"this_property": ["G₀W₀@r²SCAN quasiparticle energies with their ground state (16 atoms, 8 k-points, 967 bands, 100 eV screening cutoff): 2.6 min on 4 vCPUs (Intel Xeon).", "G₀W₀@r²SCAN quasiparticle energies with their ground state (16 atoms, 16 k-points, 967 bands, 100 eV screening cutoff): 44 s on 16 vCPUs (AMD EPYC).", "r²SCAN single point with band energies (16 atoms, 60 k-points, bands at 4 k-points): 26 s on 4 vCPUs (AMD EPYC).", "G₀W₀@r²SCAN quasiparticle energies without the basis correction, with their ground state (16 atoms, 16 k-points, 967 bands, 100 eV screening cutoff): 5.7 min on 4 vCPUs (Intel Xeon).", "G₀W₀@r²SCAN quasiparticle energies with the basis correction, with their ground state (16 atoms, 16 k-points, 641 bands, 101 eV screening cutoff): 6.8 min on 4 vCPUs (Intel Xeon).", "G₀W₀@r²SCAN quasiparticle energies with the basis correction and off-diagonal terms, with their ground state (16 atoms, 16 k-points, 764 bands, 101 eV screening cutoff): 12 min on 4 vCPUs (Intel Xeon).", "r²SCAN+SOC single point with band energies (16 atoms, 48 k-points, with a search for the band edges over many further k-points): 32 s on 16 vCPUs (AMD EPYC).", "Together these used 2.1 vCPU-hours."]}}